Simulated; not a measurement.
{"material": "TiPd3", "space_group": "P6_3/mmc (194)", "method": "Plane-wave PAW DFT in our DFT code, on a perfect, fully ordered crystal, which may really be disordered, or stable only at another pressure or temperature. The main method, r²SCAN, relaxed it at 0 K within its space group, and searched its primitive cell for a lower electronic or magnetic state. Its Fermi surface is in r²SCAN, PBEsol, LAK (the meta-GGA of Lebeda, Aschebrock and Kümmel), HSE06 and r²SCAN with spin–orbit coupling, all from that structure and any moments, with no further search. Spin–orbit coupling is left out unless it's named. The interpolated bands were cut into sheets at a row of energies, for a thermal mean at 295 K, and Chambers's formula was summed over the electrons' semiclassical orbits on them, without magnetic breakdown. Except in any section on phonons, the scattering isn't calculated. Every state is assumed to have either the same mean free path λ or the same relaxation time, whose size then cancels from the weak-field Hall coefficient.", "definitions": "The Hall tensor R is that of E = (R B) × J, and is negative for electrons. Its mean is a third of its trace. The Hall density is 1/|eR|, from that mean, and counts the carriers only for a single round pocket. ρλ is the resistivity times an equal path, and its mean is that of the mean conductivity. The Hall mobility is the size of the mean R over the mean resistivity, so in an anisotropic metal it mixes directions. It's left out where the anisotropy is extreme, or puts it above the mobility for every choice of axes. The ballistic conductance is per area of the named plane. x lies along a, y in the plane of a and b, and z at right angles to both.", "tests": "Our tests, as shares of a Hall tensor's largest component (or of 0.5e-10 m³/C, if that is more), for assumed scattering: in the main method, finer meshes and sheets moved about 4,000 metals' tensors at 0 K by a median 0.3%, about one in 100 by over 10%, and the worst by 56%. Our own sum over the triangles stands in for the orbits where the usual sheets failed, where ρλ differs over tenfold between directions, or where the tensors at 0 and 295 K lie very far apart. In PBEsol, VASP with BoltzTraP2 repeated 131 cells of up to 8 atoms within a median 2.5% for equal paths and 5% for equal times, though a tenth were over about 20% off, and the worst 73%. The finer settings moved the mean transverse magnetoresistance at 100 T nm by a median 0.3% of itself and up to 20%, where it's over 0.001%. HSE06's k-mesh is twice as coarse as the others', and neither it nor the phonons' meshes were tested.", "lab_check": "Our Hall coefficients missed their lab check, which was fixed beforehand for equal paths. In 15 nonmagnetic compounds at room temperature, two of them silicides and none an aluminide, the main method's differed from the measured ones by a median 59%, with one sign wrong, and 5 of 14 elements' signs were wrong too. For equal times the compounds' differed by 57%, with no sign wrong. With the phonons' own scattering they differed by 39%, with no sign wrong, in the 14 that gave a value. Most of the measurements are of films or were read off figures, and three doubtful ones were left out. Other studies of three of our worst misses, which we looked for only afterwards, differ from those used by up to tenfold and lie nearer to ours, so these figures may overstate our errors up to twofold.", "series": ["The Pd–Ti system: Hall coefficients", "Crystals in P6_3/mmc with 6+6 Pd and 2+2 X in the primitive cell: Hall coefficients", "Crystals in P6_3/mmc with 2+2 Ti and 6+6 X in the primitive cell: Hall coefficients"], "with_the_phonons'_scattering": "Its phonons weren't calculated, so its stability is unchecked too.", "Hall_coefficient_at_295_K_for_assumed_scattering_1e-10_m3_C": {"r²SCAN": {"equal_mean_free_paths": {"field along a": 1.82, "field along c": 15.9, "mean": 6.52}, "equal_relaxation_times": {"field along a": 24.8, "field along c": 39.9, "mean": 29.8}}, "PBEsol": {"equal_mean_free_paths": {"field along a": 3.07, "field along c": 11.2, "mean": 5.8}, "equal_relaxation_times": {"field along a": 29.9, "field along c": 45.8, "mean": 35.2}}, "LAK": {"equal_mean_free_paths": {"field along a": 1.04, "field along c": 17.2, "mean": 6.42}, "equal_relaxation_times": {"field along a": 20.3, "field along c": 34.4, "mean": 25.0}}, "HSE06": {"equal_mean_free_paths": {"field along a": 0.474, "field along c": 24.4, "mean": 8.44}, "equal_relaxation_times": {"field along a": 20.0, "field along c": 38.8, "mean": 26.3}}, "r²SCAN with spin–orbit coupling": {"equal_mean_free_paths": {"field along a": 1.83, "field along c": 16.8, "mean": 6.81}, "equal_relaxation_times": {"field along a": 25.1, "field along c": 40.7, "mean": 30.3}}}, "its_mean_for_equal_paths": {"sign": "All 5 methods with a value have it positive, though they share that assumption.", "range_across_methods_1e-10_m3_C": 2.64, "as_percent_of_their_mean_size": 39.0}, "from_that_mean": {"r²SCAN": {"sign": "as of holes", "Hall_density_1e22_per_cm3": 0.957, "Hall_density_per_atom": 0.141, "Hall_mobility_for_each_nm_of_path_cm2_V_s": 1.74}, "PBEsol": {"sign": "as of holes", "Hall_density_1e22_per_cm3": 1.08, "Hall_density_per_atom": 0.159, "Hall_mobility_for_each_nm_of_path_cm2_V_s": 1.42}, "LAK": {"sign": "as of holes", "Hall_density_1e22_per_cm3": 0.973, "Hall_density_per_atom": 0.144, "Hall_mobility_for_each_nm_of_path_cm2_V_s": 1.86}, "HSE06": {"sign": "as of holes", "Hall_density_1e22_per_cm3": 0.74, "Hall_density_per_atom": 0.109, "Hall_mobility_for_each_nm_of_path_cm2_V_s": 2.24}, "r²SCAN with spin–orbit coupling": {"sign": "as of holes", "Hall_density_1e22_per_cm3": 0.917, "Hall_density_per_atom": 0.135, "Hall_mobility_for_each_nm_of_path_cm2_V_s": 1.79}}, "by_band_in_r²SCAN_for_equal_paths": {"about": "The bands near the Fermi level, upwards in energy, but for those with next to no part. Two that a screw axis sticks together on a face of the zone count as one.", "bands": [{"percent_of_the_conductivity": 7.3, "part_of_the_mean_Hall_coefficient_1e-10_m3_C": 2.83}, {"percent_of_the_conductivity": 45.2, "part_of_the_mean_Hall_coefficient_1e-10_m3_C": 10.6}, {"percent_of_the_conductivity": 47.5, "part_of_the_mean_Hall_coefficient_1e-10_m3_C": -6.91}]}, "magnetoresistance": {"about": "The rise of the resistivity in a field, in % and to no finer than 0.001, for equal paths. It depends only on the field times the path. A mean is over fields and currents along x, y and z. These values have no lab check.", "transverse_mean": {"r²SCAN": {"100 T nm": 0.72, "1000 T nm": 37.0}, "PBEsol": {"100 T nm": 0.86, "1000 T nm": 42.0}, "LAK": {"100 T nm": 0.65, "1000 T nm": 32.0}, "HSE06": {"100 T nm": 0.58, "1000 T nm": 31.0}, "r²SCAN with spin–orbit coupling": {"100 T nm": 0.75, "1000 T nm": 37.0}}, "longitudinal_mean": {"r²SCAN": {"100 T nm": 0.16, "1000 T nm": 5.9}, "PBEsol": {"100 T nm": 0.18, "1000 T nm": 6.4}, "LAK": {"100 T nm": 0.15, "1000 T nm": 5.8}, "HSE06": {"100 T nm": 0.12, "1000 T nm": 4.8}, "r²SCAN with spin–orbit coupling": {"100 T nm": 0.16, "1000 T nm": 5.7}}, "in_r²SCAN_at_100_T_nm": {"field along x": {"current along x": 0.22, "current along y": 0.8, "current along z": 0.85}, "field along y": {"current along x": 0.8, "current along y": 0.22, "current along z": 0.85}, "field along z": {"current along x": 0.5, "current along y": 0.5, "current along z": 0.033}}}, "Fermi_surface": {"r²SCAN": {"rho_lambda_1e-16_ohm_m2": {"along a": 45.4, "along c": 27.7, "mean": 37.5}, "mean_speed_1e5_m_s": 4.22, "ballistic_conductance_1e15_S_m2": {"(0001)": 0.251, "(10-10)": 0.177, "(11-20)": 0.179, "(10-11)": 0.193}}, "PBEsol": {"rho_lambda_1e-16_ohm_m2": {"along a": 48.4, "along c": 31.0, "mean": 40.8}, "mean_speed_1e5_m_s": 3.93, "ballistic_conductance_1e15_S_m2": {"(0001)": 0.225, "(10-10)": 0.165, "(11-20)": 0.166, "(10-11)": 0.179}}, "LAK": {"rho_lambda_1e-16_ohm_m2": {"along a": 41.5, "along c": 25.8, "mean": 34.5}, "mean_speed_1e5_m_s": 4.34, "ballistic_conductance_1e15_S_m2": {"(0001)": 0.272, "(10-10)": 0.194, "(11-20)": 0.196, "(10-11)": 0.21}}, "HSE06": {"rho_lambda_1e-16_ohm_m2": {"along a": 49.3, "along c": 25.7, "mean": 37.7}, "mean_speed_1e5_m_s": 5.04, "ballistic_conductance_1e15_S_m2": {"(0001)": 0.26, "(10-10)": 0.167, "(11-20)": 0.171, "(10-11)": 0.19}}, "r²SCAN with spin–orbit coupling": {"rho_lambda_1e-16_ohm_m2": {"along a": 46.3, "along c": 27.9, "mean": 38.0}, "mean_speed_1e5_m_s": 4.19, "ballistic_conductance_1e15_S_m2": {"(0001)": 0.248, "(10-10)": 0.174, "(11-20)": 0.176, "(10-11)": 0.191}}}, "at_0_K": {"Hall_coefficient_1e-10_m3_C": {"r²SCAN": {"equal_mean_free_paths": {"field along a": 0.952, "field along c": 22.5, "mean": 8.13}, "equal_relaxation_times": {"field along a": 25.2, "field along c": 42.2, "mean": 30.9}}, "PBEsol": {"equal_mean_free_paths": {"field along a": 1.31, "field along c": 13.6, "mean": 5.41}, "equal_relaxation_times": {"field along a": 30.6, "field along c": 49.9, "mean": 37.0}}}, "largest_change_of_a_component_with_finer_meshes_and_sheets_in_r²SCAN": {"equal_mean_free_paths": {"1e-10_m3_C": 0.014, "percent_of_the_largest_component": 0.1}, "equal_relaxation_times": {"1e-10_m3_C": 0.032, "percent_of_the_largest_component": 0.1}}}, "copper_calculated_likewise": {"Hall_coefficient_at_295_K_1e-10_m3_C": {"with_the_phonons'_scattering": {"r²SCAN": -0.399, "PBEsol": -0.389, "RPBE": -0.477}, "equal_mean_free_paths": {"r²SCAN": -0.357, "PBEsol": -0.358, "LAK": -0.35, "HSE06": -0.375}, "equal_relaxation_times": {"r²SCAN": -0.452, "PBEsol": -0.453, "LAK": -0.444, "HSE06": -0.472}}, "transverse_magnetoresistance_at_100_T_nm_percent": {"r²SCAN": 0.027, "PBEsol": 0.027, "LAK": 0.027, "HSE06": 0.028}}, "structure_in_r²SCAN": {"conventional_cell": {"lengths_A": [5.5068, 5.5068, 8.9911], "angles_deg": [90.0, 90.0, 120.0]}, "primitive_vectors_A": [[5.5068, 0.0, 0.0], [-2.7534, 4.769, 0.0], [0.0, 0.0, 8.9911]], "fractional_sites": [["Ti", 0.0, 0.0, 0.0], ["Ti", 0.0, 0.0, 0.5], ["Ti", 0.3333, 0.6667, 0.25], ["Ti", 0.6667, 0.3333, 0.75], ["Pd", 0.5, 0.0, 0.0], ["Pd", 0.0, 0.5, 0.0], ["Pd", 0.5, 0.5, 0.0], ["Pd", 0.5, 0.0, 0.5], ["Pd", 0.0, 0.5, 0.5], ["Pd", 0.5, 0.5, 0.5], ["Pd", 0.8336, 0.6672, 0.25], ["Pd", 0.3328, 0.1664, 0.25], ["Pd", 0.8336, 0.1664, 0.25], ["Pd", 0.1664, 0.3328, 0.75], ["Pd", 0.6672, 0.8336, 0.75], ["Pd", 0.1664, 0.8336, 0.75]]}, "run_times": ["r²SCAN relaxation of the crystal, with a search for lower electronic states, in our DFT code (16 atoms): 86 s on 32 vCPUs (AMD EPYC).", "r²SCAN Fermi sheets at 295 K, with their orbits in a magnetic field, in our DFT code (16 atoms): 52 s on 16 vCPUs (Intel Xeon).", "r²SCAN Fermi sheets at 0 K, with their orbits in a magnetic field, in our DFT code, 2 runs (16 atoms): 45 to 52 s each on 16 vCPUs (AMD EPYC, Intel Xeon).", "PBEsol Fermi sheets at 295 K, with their orbits in a magnetic field, in our DFT code (16 atoms): 61 s on 16 vCPUs (AMD EPYC 9755).", "PBEsol Fermi sheets at 0 K, with their orbits in a magnetic field, in our DFT code (16 atoms): 25 s on 16 vCPUs (Intel Xeon).", "LAK Fermi sheets at 295 K, with their orbits in a magnetic field, in our DFT code (16 atoms): 34 s on 16 vCPUs (AMD EPYC).", "HSE06 Fermi sheets at 295 K, with their orbits in a magnetic field, in our DFT code (16 atoms): 288 s on 16 vCPUs (Intel Xeon).", "r²SCAN with spin–orbit coupling Fermi sheets at 295 K, with their orbits in a magnetic field, in our DFT code (16 atoms): 110 s on 16 vCPUs (AMD EPYC)."]}